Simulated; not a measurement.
{"formula": "KTl2VF6", "space_group": "P2_1/c", "property": "effective masses", "method": {"name": "r²SCAN+U without spin–orbit coupling or phonons, as the bare bands' conductivity masses, averaged over each edge's carriers at 300 K", "program": "The DFT code and BoltzTraP2 26.3.1"}, "notes": ["A carrier's mass is the harmonic mean over directions.", "The distance to the next band is the least at one k-point, among the states within 0.1 eV of the edge.", "A density-of-states mass is that of one band with both spins which would hold as many carriers.", "The moments are held in their order, which a real crystal may have lost at 300 K. Another order, even of nearly the same energy, can halve or double a heavy mass.", "Values are capped at 50 mₑ. A heavier mass is only rough, and the interpolation's noise can make it far too light.", "These masses can depend strongly on the U, and with the same U two codes differed by a quarter in one of our tests. Real carriers in such a crystal may hop as small polarons, which are left out.", "Coordinates of k are in the reciprocal axes of the conventional cell.", "The remaining notes are on the crystal's structure and ground state.", "In our tests on five chlorides and bromides, the gap in r²SCAN with a U was up to 1.5 eV too narrow. We have tested no fluoride, whose gap may be several eV too narrow.", "r²SCAN+U can choose the wrong magnetic order, or give one to a crystal that really has none."], "caution": "Some of these results are doubtful; see the notes after them.", "structure": {"cell": {"a": 6.002, "b": 6.583, "c": 10.822, "beta": 124.63}, "sites": [["K", "2a", 0, 0, 0], ["Tl", "4e", 0.2248, 0.0315, 0.7336], ["V", "2d", 0.5, 0, 0.5], ["F", "4e", 0.2186, 0.1681, 0.4955], ["F", "4e", 0.2735, 0.7324, 0.9599], ["F", "4e", 0.3194, 0.0424, 0.2872]], "relaxed_in": "r²SCAN+U (U = 1 eV on V)", "starting_structure": "a calculated one from the Alexandria database"}, "values": {"electron_mass_mₑ": 44, "electron_masses_by_direction_mₑ": {"along b": 20, "at 19° from a": "over 50", "at 19° from the normal to the ab plane": "over 50"}, "electron_density_of_states_mass_mₑ": 12, "effective_density_of_conduction_states_at_300_K_per_cm3": 1.1e+21, "conduction_bottom_at": "Γ", "distance_to_the_next_conduction_band_of_its_spin_eV": 0.0, "distance_to_the_conduction_bottom_of_the_other_spin_eV": 0.89, "hole_mass_mₑ": 21, "hole_masses_by_direction_mₑ": {"at 12° from a": 10, "at 12° from the normal to the ab plane": 36, "along b": "over 50"}, "hole_density_of_states_mass_mₑ": 13, "effective_density_of_valence_states_at_300_K_per_cm3": 1.1e+21, "valence_top_at": "zone-boundary point k = (0.5, 0, −1)", "distance_to_the_next_valence_band_of_its_spin_eV": 0.0, "distance_to_the_valence_top_of_the_other_spin_eV": 2.3}, "ground_state": {"method": "r²SCAN+U", "program": "dft", "energy_above_hull_meV_per_atom": 0, "magnetic_order": "ferromagnetic", "kind_of_order_is_decided_in_this_method": false}, "notes_on_the_results": {"notes": ["Electrons, whose edge lies at Γ: 20.4 mₑ along b, 81 at 19° from a and 140 at 19° from the normal to the ab plane, with a harmonic mean of 43.8. Their density-of-states mass, that of one band with both spins which would hold as many carriers as all their valleys do, is 12.1 mₑ. At the edge's own wavevector, the next band of its spin lies 0.05 eV higher. Among the states within 0.1 eV of the edge, that vertical distance falls to zero. The other spin's edge lies about 0.89 eV higher.", "Holes, whose edge lies at the zone-boundary point k = (0.5, 0, −1): 10.5 mₑ at 12° from a, 36.1 at 12° from the normal to the ab plane and 60 along b, with a harmonic mean of 21.4. Their density-of-states mass, that of one band with both spins which would hold as many carriers as all their valleys do, is 12.7 mₑ. At the edge's own wavevector, the next band of its spin lies 0.02 eV lower. Among the states within 0.1 eV of the edge, that vertical distance falls to zero. The other spin's edge lies about 2.30 eV lower.", "The gap of these bands, 1.79 eV, is well under HSE06's, 3.54, but HSE06 can overstate the gaps of such compounds, so either may be the nearer.", "The remaining notes are on the crystal's structure and ground state.", "The magnetic order is undecided, since the lowest states are too close to rank with confidence.", "The gap depends on the order: in r²SCAN+U and on the same k-points, another state, with opposed spins and no net moment, has a gap that is 0.06 eV wider."], "on_the_method": {"known_error": "We have no test on magnets or on bands as narrow as its electrons' and holes', whose masses depend strongly on the functional and the U, and whose real carriers often hop as small polarons."}}, "run_times": {"this_property": ["r²SCAN+U single point with band energies, 4 runs (20 atoms, 120 k-points, spin-polarised): from 32 s (bands at 53 k-points) to 77 s (bands at 320 k-points) on 16 vCPUs (Intel Xeon), summing to 3.9 min.", "BoltzTraP2, band interpolation and Boltzmann transport (20 atoms, 6 bands, 135 irreducible k-points): 3 s on 4 vCPUs (AMD EPYC).", "Together these used 62 vCPU-minutes."]}}